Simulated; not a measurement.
{"subject": "Segregation of Si to the coincidence interface of Ru(0001) with β-Si3N4(0001)", "series": ["Guests at the coincidence interface of Ru(0001) with β-Si3N4(0001), in which the guest changes", "Si at the interfaces of Ru (hcp), in which the other material or the faces that meet changes"], "method": "Plane-wave PAW r²SCAN, at a cutoff of 510 eV, with no spin–orbit coupling, zero-point energy or entropy. The periodic cell has 318 sites and one guest for every 1.58 nm² of the interface, 13.5 Å from its images. Its size is fixed, and its second interface, whose atoms are held, is 12.5 Å away across the Ru. The learned potential PET-MAD proposed forms at the interface from 84 starts. r²SCAN relaxed 8 of those forms, mostly the likeliest to be lowest. The perfect crystal, in a cell of 96 sites, was searched likewise. The starts had the guest both on sites and in holes, and an atom that it replaces goes to the perfect crystal. A guest beside a vacancy wasn't tried, and a large one may lie lower there. Nor was it tried on the sites of the Si3N4 or inside that, where it may lie lower. Relaxations ran to 0.015 eV/Å, looser than the program's default, on 2 k-points with a Gaussian smearing of 0.25 eV. Each energy is a single point on 16 k-points, at a smearing of 0.15 eV, with a search for lower electronic states, extrapolated to no smearing. In those the program solves a few k-points and interpolates to the rest, which isn't its default, and the search's trials take a coarser mesh. The other cells' meshes are about as dense. The other methods are such single points on r²SCAN's lowest structures, scaled to their own volume of Ru: PBEsol (480 eV, lengths × 0.9954) and RPBE (480 eV, lengths × 1.0116). Neighbours are an element's atoms up to 1.25 times as far as its nearest. A Bader charge is left out where the program warned that the basins are ill-defined. A segregation energy is a form's energy less that of the guest's lowest form in the perfect crystal, so a negative one means that the interface binds it. Whether the guest would dissolve or precipitate isn't tested.", "known_errors": "In our tests on 6 cases at interfaces, twice the area moved the lowest segregation energy by 0.04 eV on average (8% of the mean size, and at most 0.11 eV), and the change in the work of separation by 0.07 eV on average (8% of the mean size, and at most 0.18 eV). Harder searches on other potentials found a form over 0.05 eV lower, in the bulk or at the interface, in none of 20 random cases, and on the faces in 4 of 20. None of those tests had a compound wire or SiO2. ", "lab_check": "Too few measurements could be compared to pass or fail our segregation energies at interfaces. Against the only one, a loosely measured enthalpy at Al's interface with Al₂O₃, r²SCAN bound the guest too weakly, by 57% of the measured size.", "clean_interface": {"method": "r²SCAN", "surface_cells_of_wire_and_partner": [25, 3], "angle_between_their_shortest_lattice_vectors_deg": 30.0, "wire_strain_percent": 0, "partner_principal_strains_percent": [2.6, 2.6], "wire_thickness_A": 12.5, "partner_thickness_A": 12.0, "wire_atoms_in_a_full_layer": 25, "wire_atoms_added_at_the_interface": 0, "wires_outer_layers": [{"atoms": 25, "spacing_from_the_partners_first_layer_A": 2.01}], "pairs_across_the_interface": {"Ru-N": {"shortest_A": 2.09, "within_2.6_A": {"pairs_per_nm2": 11.4, "mean_A": 2.26}}, "Ru-Si": {"shortest_A": 2.3, "within_3.08_A": {"pairs_per_nm2": 17.1, "mean_A": 2.69}}}, "work_of_separation_J_m2": 2.63, "work_of_parting_one_layer_within_the_wire_J_m2": 5.14, "found_by": "learned potentials' searches over translations and the number of the wire's atoms, with the lowest forms relaxed in r²SCAN. The orientation and termination were chosen, and the interface was kept sharp."}, "in_the_perfect_crystal": [{"form": "in place of Ru", "r²SCAN": {"site_without_the_guest": {"neighbours": "12 Ru at a mean 2.67 Å", "Voronoi_volume_A3": 13.5}, "guest_to_neighbours_A": {"Ru": [2.64, 2.64, 2.64, 2.64, 2.64, 2.64, 2.71, 2.71, 2.71, 2.71, 2.71, 2.71]}, "guest_Voronoi_volume_A3": 13.5, "largest_move_of_the_host_A": 0.02, "guest_Bader_charge_e": 0.35}}], "at_the_interface": [{"form": "in place of Ru, 1.0 Å from the plane", "such_places_per_nm2": 0.63, "r²SCAN": {"site_without_the_guest": {"neighbours": "9 Ru at a mean 2.62 Å and 4 N at a mean 3.22 Å", "Voronoi_volume_A3": 15.0}, "guest_to_neighbours_A": {"Ru": [2.5, 2.5, 2.5, 2.54, 2.54, 2.55, 2.74, 2.74, 2.75], "N": [3.29, 3.29, 3.29, 3.44]}, "guest_Voronoi_volume_A3": 14.8, "largest_move_of_the_host_A": 0.09, "guest_Bader_charge_e": 0.44, "segregation_energy_eV": -1.09}}, {"form": "in place of Ru, 1.0 Å from the plane (the roomiest site)", "such_places_per_nm2": 1.89, "r²SCAN": {"site_without_the_guest": {"neighbours": "9 Ru at a mean 2.66 Å, 4 N at a mean 3.35 Å and 2 Si at a mean 3.29 Å", "Voronoi_volume_A3": 15.1}, "guest_to_neighbours_A": {"Ru": [2.46, 2.47, 2.51, 2.53, 2.62, 2.65, 2.71, 2.72, 2.82], "N": [3.2, 3.29, 3.8, 3.86, 3.96], "Si": [3.22, 3.74]}, "guest_Voronoi_volume_A3": 15.0, "largest_move_of_the_host_A": 0.11, "guest_Bader_charge_e": 0.44, "segregation_energy_eV": -0.73}}, {"form": "in place of Ru, 1.0 Å from the plane", "such_places_per_nm2": 1.89, "r²SCAN": {"site_without_the_guest": {"neighbours": "1 N at a mean 2.15 Å and 9 Ru at a mean 2.68 Å", "Voronoi_volume_A3": 14.2}, "guest_off_that_site_A": 0.37, "guest_to_neighbours_A": {"N": [1.85]}, "guest_Voronoi_volume_A3": 14.4, "largest_move_of_the_host_A": 0.19, "guest_Bader_charge_e": 0.89, "segregation_energy_eV": -0.61}}, {"form": "in place of Ru, 1.0 Å from the plane", "such_places_per_nm2": 1.89, "r²SCAN": {"site_without_the_guest": {"neighbours": "1 N at a mean 2.49 Å, 9 Ru at a mean 2.68 Å and 1 Si at a mean 2.62 Å", "Voronoi_volume_A3": 14.9}, "guest_to_neighbours_A": {"Ru": [2.47, 2.5, 2.5, 2.53, 2.57, 2.64, 2.69, 2.79, 2.84], "Si": [2.97], "N": [3.0, 3.49]}, "guest_Voronoi_volume_A3": 15.1, "largest_move_of_the_host_A": 0.26, "guest_Bader_charge_e": 0.42, "segregation_energy_eV": -0.46}}, {"form": "in place of Ru, 1.2 Å from the plane", "such_places_per_nm2": 1.89, "r²SCAN": {"site_without_the_guest": {"neighbours": "1 Si at a mean 2.30 Å, 9 Ru at a mean 2.63 Å and 5 N at a mean 3.41 Å", "Voronoi_volume_A3": 13.3}, "guest_to_neighbours_A": {"Si": [2.32], "Ru": [2.45, 2.48, 2.58, 2.61, 2.63, 2.64, 2.72, 2.74, 2.97], "N": [3.1, 3.22, 3.28, 3.62, 3.79]}, "guest_Voronoi_volume_A3": 13.4, "largest_move_of_the_host_A": 0.06, "segregation_energy_eV": -0.34}}, {"form": "in place of Ru, 1.0 Å from the plane (the tightest site)", "such_places_per_nm2": 1.89, "r²SCAN": {"site_without_the_guest": {"neighbours": "1 N at a mean 2.09 Å, 1 Si at a mean 2.44 Å and 9 Ru at a mean 2.68 Å", "Voronoi_volume_A3": 12.8}, "guest_off_that_site_A": 0.44, "guest_to_neighbours_A": {"N": [1.8], "Ru": [2.41, 2.49, 2.63, 2.64, 2.68, 2.89, 3.0]}, "guest_Voronoi_volume_A3": 12.9, "largest_move_of_the_host_A": 0.14, "guest_Bader_charge_e": 1.07, "segregation_energy_eV": -0.19}}, {"form": "in place of Ru, 3.1 Å from the plane", "such_places_per_nm2": 1.89, "r²SCAN": {"site_without_the_guest": {"neighbours": "12 Ru at a mean 2.67 Å", "Voronoi_volume_A3": 13.4}, "guest_to_neighbours_A": {"Ru": [2.47, 2.59, 2.6, 2.62, 2.63, 2.64, 2.67, 2.71, 2.72, 2.74, 2.79, 2.81]}, "guest_Voronoi_volume_A3": 13.3, "largest_move_of_the_host_A": 0.07, "guest_Bader_charge_e": 0.47, "segregation_energy_eV": -0.15}}], "lowest_form": {"segregation_energy_eV": {"r²SCAN": -1.09, "PBEsol": -1.14, "RPBE": -1.04}, "agreement": "The methods agree on the sign. In r²SCAN, PBEsol and RPBE the interface binds the guest. They span 0.10 eV, or 9% of the largest."}, "cohesion": {"method": "The cell is parted between its two materials by 13 Å of vacuum, with a dipole correction, and relaxed. The change in the work of separation is the guest's energy on the faces less that in its lowest form at the interface (Rice and Wang's measure), so a positive one strengthens it and a negative one embrittles it. This is ideal brittle parting, with no plasticity, and it matters only as far as the guest gathers there. r²SCAN relaxed 3 of the potential's forms on the faces. The two materials stay joined at the cell's second interface.", "lab_check": "This sort missed its lab check, of the sign of a guest's effect on adhesion. With the guest in the lowest form that counted on either face, r²SCAN (in some cases r²SCAN+rVV10) had the right sign in 12 of 13 cases where it lowers a measured adhesion, and in 6 of 11 where it raises one (3 of 11 before we found values on oxides' faces unsound, and stopped counting them). With the guest kept on the wire's face those were 9 of 13 and 9 of 11. Most of the measurements are loose, and a bare face can be far more reactive than a real one.", "doubts": ["Some of these results are doubtful; see the notes after them."], "with_the_guest_on_the_face_of_the_wire": {"form": "in place of Ru, in the outermost plane of the face of Ru", "r²SCAN": {"site_without_the_guest": {"neighbours": "9 Ru at a mean 2.66 Å"}, "guest_to_neighbours_A": {"Ru": [2.58, 2.58, 2.58, 2.71, 2.71, 2.71, 2.71, 2.72, 2.72]}, "largest_move_of_the_host_A": 0.06, "guest_Bader_charge_e": 0.16, "change_in_work_function_eV": -0.03, "segregation_energy_eV": -1.18}, "change_in_work_of_separation_eV_per_guest": {"r²SCAN": -0.1, "PBEsol": -0.04, "RPBE": -0.03}, "at_this_coverage": {"r²SCAN": {"J_m2": -0.01, "percent_of_the_clean_work": -0.4}}, "agreement": "In r²SCAN it lowers the work of separation of the interface. In PBEsol and RPBE the value is within 0.05 eV of zero. They span 0.07 eV, or 70% of the largest."}, "with_the_guest_on_the_face_of_the_other_material": {"form": "added, in the outermost plane of the face of Si3N4", "r²SCAN": {"guest_to_neighbours_A": {"N": [1.72, 1.77], "Si": [2.29, 2.54]}, "largest_move_of_the_host_A": 1.32, "guest_Bader_charge_e": 1.7, "change_in_work_function_eV": 0.07, "segregation_energy_eV": 0.34}, "change_in_work_of_separation_eV_per_guest": {"r²SCAN": 1.43, "PBEsol": 1.39, "RPBE": 1.28}, "at_this_coverage": {"r²SCAN": {"J_m2": 0.14, "percent_of_the_clean_work": 5.5}}, "agreement": "The methods agree on the sign. In r²SCAN, PBEsol and RPBE it raises the work of this parting, which isn't the easiest. They span 0.15 eV, or 10% of the largest."}, "notes_on_the_results": {"doubts": ["So its faces are metastable, and the value of a guest that disturbs them is unsure by up to about 0.7 eV.", "The bare Si3N4 is rough and soft. "]}}, "structure": {"about": "The lowest form at the interface, relaxed in r²SCAN, in Å, from the guest outwards. The interface is normal to z.", "cell": [[13.522, 0.0, 0.0], [-6.761, 11.71, 0.0], [0.0, 0.0, 24.551]], "atoms": "Si 0.00 0.00 0.00; Ru 1.38 -0.76 -1.93; Ru -1.36 -0.82 -1.93; Ru -0.04 1.58 -1.93; Ru 1.26 2.19 0.28; Ru -2.53 0.00 0.29; Ru 1.27 -2.19 0.28; Ru 2.73 0.08 0.24; Ru -1.30 -2.40 0.24; Ru -1.44 2.33 0.24; N 2.25 1.13 2.11; N -2.11 1.38 2.11; N -0.15 -2.52 2.11; N 0.00 0.00 3.44; Ru 2.68 1.55 -1.95; Ru -0.01 -3.10 -1.95; Ru -2.68 1.55 -1.95; Si 1.73 0.21 3.50; Si -1.05 1.39 3.50; Si -0.68 -1.61 3.50; Ru 0.00 0.00 -4.06; Si 0.61 3.64 2.21; Si 2.84 -2.35 2.21; Si -3.46 -1.29 2.21; Ru 2.70 -3.04 -1.91; Ru 1.28 3.87 -1.91; Ru -3.99 -0.82 -1.91; Ru 4.07 -0.74 -1.88; Ru -2.68 -3.16 -1.87; Ru -1.40 3.90 -1.88; N 2.41 -1.41 3.61; N 0.01 2.80 3.61; N -2.43 -1.39 3.61; Si 3.37 2.48 2.17; Si 0.46 -4.17 2.17; Si -3.84 1.68 2.17; Ru -0.01 -4.73 -0.01; Ru 4.11 2.36 0.00; Ru -4.10 2.38 0.00; Ru 4.17 -2.26 0.17; Ru -0.13 4.75 0.17; Ru -4.05 -2.49 0.17; Ru 1.35 -2.34 -4.04; Ru 1.35 2.34 -4.04; Ru -2.70 0.00 -4.04; Ru 2.71 0.01 -4.06; Ru -1.37 2.35 -4.06; Ru -1.35 -2.36 -4.06; N 2.38 3.98 2.24; N 2.26 -4.06 2.24; N -4.64 0.07 2.24; Ru 2.63 4.53 0.11; Ru -5.24 0.01 0.11; Ru 2.61 -4.54 0.11; Ru 5.40 0.10 0.21; Ru -2.61 -4.73 0.21; Ru -2.79 4.63 0.21; N 2.26 1.04 4.98; N -0.23 -2.48 4.98; N -2.03 1.44 4.98; N 4.56 -2.52 2.20; N -0.10 5.21 2.20; N -4.47 -2.69 2.20; Ru 4.06 3.91 -1.97; Ru 1.36 -5.48 -1.97; Ru -5.43 1.56 -1.97; Ru 5.47 1.55 -1.96; Ru -4.08 3.96 -1.96; Ru -1.40 -5.52 -1.96; N 4.30 2.48 3.63; N -0.01 -4.97 3.63; N -4.31 2.48 3.63; Ru 4.06 -2.32 -4.02; Ru -4.04 -2.36 -4.02; Ru -0.02 4.68 -4.02; Ru 4.06 2.34 -4.03; Ru -0.01 -4.68 -4.03; Ru -4.05 2.35 -4.04; Si 2.96 -2.28 5.02; Si 0.49 3.71 5.02; Si -3.46 -1.43 5.02; Ru 1.36 -0.79 -6.20; Ru 0.00 1.57 -6.20; Ru -1.37 -0.79 -6.20; N 0.00 0.00 6.41; Si 3.28 2.48 5.03; Si 0.50 -4.08 5.03; Si -3.79 1.60 5.03; Ru 5.41 -3.11 -1.90; Si 1.75 0.19 6.42; Si -1.05 1.42 6.42; Si -0.72 -1.62 6.42; N 2.24 3.91 4.99; N 2.26 -3.90 4.99; N -4.52 -0.01 4.99; Ru 2.71 -4.67 -4.05; Ru 2.69 4.69 -4.05; Ru -5.40 -0.02 -4.05; Si 3.04 5.63 2.18; Ru 5.42 -0.01 -4.05; Si 3.35 -5.46 2.18; Ru -2.71 4.70 -4.05; Ru -2.72 -4.69 -4.05; Si -6.41 -0.18 2.18; N -4.41 4.86 2.10; Ru 2.71 1.56 -6.20; Ru -0.01 -3.13 -6.20; Ru -2.71 1.57 -6.20; Ru 4.05 -5.45 -1.90; N 2.48 -1.42 6.46; N -0.02 2.86 6.46; N -2.48 -1.45 6.46; Ru 6.77 -0.79 -1.90; Ru -6.74 2.28 0.19; Si 5.66 -2.52 3.50; Ru 5.44 -4.64 0.15; Ru -5.37 4.74 0.19; Ru 6.78 -2.40 0.16; N 4.72 -2.48 4.99; N -0.21 5.33 4.99; N -4.51 -2.85 4.99; Si -5.01 4.07 3.52; Ru 1.35 3.92 -6.19; Ru 2.71 -3.14 -6.19; Ru 4.06 -0.79 -6.19; Ru -4.07 -0.78 -6.19; Ru -1.36 3.91 -6.20; Ru -2.71 -3.13 -6.19; N -7.12 1.38 2.10; N 6.67 -1.07 3.58; N 4.35 -5.39 3.58; Si 2.97 5.53 4.99; Si 3.30 -5.34 4.99; Si -6.28 -0.20 4.99; Ru -6.76 3.90 -1.88; N 4.28 2.46 6.46; N -0.01 -4.94 6.46; N -4.27 2.48 6.46; Ru 5.40 -4.68 -4.03; Ru 6.76 -2.34 -4.02; Ru -6.76 2.36 -4.07; Ru -5.43 4.68 -4.07; N 2.26 1.03 7.86; N -0.24 -2.48 7.86; N -2.04 1.44 7.86; Ru 0.00 0.00 -8.30; N -4.50 4.94 4.97; Ru 4.05 3.92 -6.20; Ru 1.36 -5.47 -6.20; Ru -5.42 1.55 -6.20; Ru 5.41 1.55 -6.21; Ru -1.37 -5.47 -6.21; Ru -4.06 3.91 -6.22; N 6.76 -3.90 3.43; N -6.77 3.90 3.46; Si -7.50 2.30 3.52; N -7.00 1.42 4.97; Si 2.96 -2.29 7.91; Si 0.49 3.71 7.91; Si -3.47 -1.43 7.91; Ru 1.40 2.36 -8.31; Ru 1.34 -2.40 -8.32; Ru -2.75 0.04 -8.32; Ru 2.71 0.02 -8.35; Ru -1.38 2.34 -8.35; Ru -1.34 -2.37 -8.35; Ru 5.39 -3.13 -6.19; Ru 6.74 -5.47 -1.90; Ru 8.12 -3.13 -1.90; Si 3.29 2.47 7.90; Si 0.49 -4.09 7.90; Si -3.80 1.61 7.90; Si 5.71 -2.48 6.42; Si 6.10 -5.55 3.50; N 2.25 3.90 7.91; N 2.25 -3.90 7.91; Si -5.01 4.09 6.41; N -4.51 0.00 7.91; Ru 4.03 -5.47 -6.20; Ru 6.76 -0.76 -6.20; Ru 8.05 -4.67 0.15; N 0.00 0.00 9.32; N 6.74 -1.04 6.43; N 4.28 -5.35 6.43; Ru -8.18 4.69 0.19; Si 1.75 0.19 9.30; Si -1.05 1.43 9.30; Si -0.72 -1.62 9.30; N 4.72 -2.45 7.86; N -0.24 5.32 7.86; N -4.49 -2.87 7.86; Ru 4.05 2.37 -8.28; Ru 0.02 -4.70 -8.28; Ru -4.08 2.33 -8.28; Ru 4.03 -2.34 -8.33; Ru -4.04 -2.33 -8.33; Ru 0.00 4.66 -8.34; N 2.48 -1.42 9.35; N -0.02 2.86 9.35; N -2.47 -1.44 9.35; Si 8.51 -3.65 3.50; Ru 5.39 -0.02 -8.36; Ru -2.69 4.68 -8.36; Ru -2.72 -4.67 -8.36; Ru -6.76 3.90 -6.21; Ru 2.73 4.70 -8.38; Ru 2.70 -4.71 -8.38; Ru -5.44 0.02 -8.38; Si 2.96 5.52 7.87; Si 3.29 -5.33 7.87; Si -6.27 -0.19 7.87; Si -7.78 5.34 3.52; N -6.76 3.90 6.40; N 6.76 -3.90 6.41; Si -7.48 2.29 6.41; Ru 8.11 -4.69 -4.02; Ru -8.10 4.67 -4.07; N -4.50 4.94 7.85; Si 6.05 -5.52 6.42; Ru 1.32 -0.86 -10.30; Ru 0.07 1.57 -10.30; Ru -1.41 -0.72 -10.30; N -8.77 5.47 2.10; N 4.28 2.47 9.35; N -0.01 -4.95 9.35; N -4.29 2.48 9.35; N -7.00 1.42 7.85; Ru 8.11 -3.11 -6.19; Ru 6.77 -5.48 -6.19; Ru 6.74 -2.32 -8.26; Ru 5.40 -4.71 -8.26; Ru 2.70 1.54 -10.48; Ru -0.02 -3.11 -10.48; Ru -2.70 1.57 -10.48; N 2.27 1.09 10.70; N -0.19 -2.52 10.70; N -2.09 1.42 10.70; Ru -5.37 4.70 -8.36; Ru -6.77 2.30 -8.36; Ru 9.45 -5.47 -1.90; Ru 1.37 3.90 -10.39; Ru 2.69 -3.14 -10.39; Ru -4.07 -0.76 -10.39; Si 5.72 -2.47 9.29; Ru 3.96 -0.84 -10.46; Ru -1.26 3.85 -10.46; Ru -2.71 -3.02 -10.46; N 9.25 -5.25 3.58; Si 8.51 -3.71 6.42; Si -5.01 4.09 9.28; Si -7.81 5.33 6.41; N -8.80 5.34 4.97; Si 2.96 -2.26 10.83; Si 0.47 3.70 10.83; Si -3.44 -1.44 10.83; N 4.27 -5.33 9.30; N 6.76 -1.04 9.30; Si 3.31 2.49 10.82; Si 0.50 -4.12 10.82; Si -3.82 1.62 10.82; N 2.23 3.88 10.89; N 2.24 -3.88 10.89; N -4.49 -0.01 10.89; Ru 5.33 1.50 -10.41; Ru -3.97 3.87 -10.41; Ru -1.37 -5.37 -10.41; Ru 4.06 3.87 -10.50; Ru 1.31 -5.45 -10.50; Ru -5.38 1.58 -10.50; N 4.70 -2.47 10.70; N -0.21 5.31 10.70; N -4.50 -2.84 10.70; Ru 5.36 -3.12 -10.28; N -0.01 0.00 12.09; Si -7.48 2.29 9.28; N -6.77 3.90 9.30; N 6.76 -3.90 9.32; Si 1.82 0.30 12.16; Si -1.17 1.43 12.16; Si -0.66 -1.73 12.16; Si 6.03 -5.52 9.29; Si 2.94 5.50 10.76; Si 3.28 -5.30 10.76; Si -6.24 -0.20 10.76; Ru 6.74 -0.80 -10.44; N 9.25 -5.32 6.43; Ru 4.07 -5.47 -10.44; Ru 8.14 -4.67 -8.26; Ru 9.48 -5.48 -6.20; Ru -8.15 4.71 -8.36; N 2.63 -1.27 12.25; N -0.22 2.91 12.25; N -2.42 -1.64 12.25; N -4.51 4.99 10.68; N -6.95 1.41 10.68; N -8.80 5.35 7.85; Ru -6.76 3.90 -10.33; Si 8.52 -3.72 9.29; Si -7.80 5.33 9.28; N 4.35 2.52 12.26; N 0.00 -5.03 12.26; N -4.37 2.51 12.26; Ru 8.14 -3.09 -10.28; Ru 6.78 -5.51 -10.28; Si 5.71 -2.44 12.09; Si -5.02 4.17 12.11; N 6.72 -1.07 12.08; N 4.32 -5.35 12.08; N 9.24 -5.34 9.30; N -6.76 3.90 12.06; Si -7.40 2.25 12.11; N 6.76 -3.90 12.09; Si 6.01 -5.54 12.09; N -8.83 5.31 10.68; Ru 9.45 -5.45 -10.44; Si 8.55 -3.74 12.09; Si -7.87 5.28 12.11; N 9.23 -5.29 12.08"}, "run_times": ["relaxations with the learned potential PET-MAD, which propose the guest's sites, 3 runs (96 to 318 atoms): 144 to 1,288 s each on 16 vCPUs (AMD EPYC).", "r²SCAN relaxation, 3 runs (96 to 97 atoms): 80 to 373 s each on 8 vCPUs (AMD EPYC).", "r²SCAN single point, with a search for lower electronic states, in the DFT code, 2 runs (96 atoms): 664 to 1,075 s each on 8 vCPUs (AMD EPYC, Intel Xeon).", "PBEsol stresses of the perfect crystal, for its lattice, in the DFT code (2 atoms): 13 s on 16 vCPUs (AMD EPYC).", "PBEsol single point, with a search for lower electronic states, in the DFT code, 2 runs (96 atoms): 349 to 578 s each on 8 vCPUs (AMD EPYC).", "RPBE stresses of the perfect crystal, for its lattice, in the DFT code (2 atoms): 13 s on 16 vCPUs (AMD EPYC).", "RPBE single point, with a search for lower electronic states, in the DFT code, 2 runs (96 atoms): 588 to 699 s each on 8 vCPUs (AMD EPYC, Intel Xeon).", "r²SCAN relaxation, 10 runs (318 to 319 atoms): 353 to 959 s each on 16 vCPUs (AMD EPYC, Intel Xeon).", "r²SCAN relaxation, 4 runs (318 to 319 atoms): 27 to 39 s each on one H100.", "r²SCAN single point, with a search for lower electronic states, in the DFT code, 10 runs (318 atoms): 97 to 161 s each on one H200.", "PBEsol single point, with a search for lower electronic states, in the DFT code, 4 runs (318 atoms): 53 to 81 s each on one H200.", "RPBE single point, with a search for lower electronic states, in the DFT code, 4 runs (318 atoms): 55 to 84 s each on one H200.", "r²SCAN relaxation, 4 runs (318 to 319 atoms): 18 to 30 s each on one H200.", "r²SCAN single point, with a search for lower electronic states, in the DFT code (319 atoms): 183 s on one H100.", "PBEsol single point, with a search for lower electronic states, in the DFT code (319 atoms): 83 s on one H100.", "RPBE single point, with a search for lower electronic states, in the DFT code (319 atoms): 78 s on one H100."]}